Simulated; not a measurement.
{"formula": "TiIn2", "space_group": "Cmmm", "property": "optical response and colour of a metal", "method": {"name": "r²SCAN", "program": "dft", "known_error": "In our tests on 21 metals, its reflectance near 633 nm missed the measured one by 4 percentage points in the median, but by 19 to 28 in copper, TiN and AuAl₂, and in an earlier test by 38 in VN."}, "notes": ["The spectrum is that of independent particles, without local fields or spin–orbit coupling. The free electrons' damping isn't calculated, but taken as 0.1 eV. The transitions between bands are smeared by 0.1 eV, and their lifetimes, which would smooth peaks and dips, are left out.", "A reflectance is a flat surface's at normal incidence, and the colour is that of its mirror reflection in daylight. They and ε are means over polarisations. The film is free-standing and has that mean ε, and the sunlight is AM1.5G. The sphere is far smaller than the wavelength, and a value for a range is a mean over photon energy.", "The lowest plasmon is taken as the first energy at which ε₁ rises through zero with an ε₂ under 2, or under 5 if that zero is sharp. The strongest peak of energy loss can lie far higher. Over 8 eV ε₁ often grazes zero, so the plasmon can be many eV wide, and another zero could have counted. Its energy hasn't been tested against measurement."], "structure": {"cell": {"a": 4.26, "b": 13.113, "c": 4.347}, "sites": [["Ti", "4i", 0, 0.3421, 0], ["In", "2a", 0, 0, 0], ["In", "2c", 0.5, 0, 0.5], ["In", "4j", 0, 0.1761, 0.5]], "relaxed_in": "r²SCAN", "starting_structure": "a calculated one from the Alexandria database"}, "values": {"unscreened_plasma_energy_of_free_electrons_eV": 3.36, "least_unscreened_plasma_energy_over_polarisations_eV": 2.77, "polarisation_of_plasmon_and_onset": "along a", "lowest_plasmon_eV": 13.16, "interband_onset_eV": null, "reflectance_percent": {"450 nm": 50, "550 nm": 51, "633 nm": 53, "650 nm": 54}, "permittivity_at_633_nm": {"ε1": 3.6, "ε2": 23}, "interband_ε2": {"0.5 eV": 49, "0.75 eV": 37, "1 eV": 29, "1.25 eV": 26, "1.5 eV": 25, "2 eV": 22, "3 eV": 18, "5 eV": 11}, "colour_CIELAB": {"L*": 77, "a*": 2, "b*": 1, "C*": 2}, "sunlight_absorbed_by_an_opaque_piece_percent": 45, "daylight_through_a_10_nm_film_percent": 22, "width_of_hyperbolic_range_eV": 0.0, "absorption_of_a_small_sphere_in_water_um2_per_um3": {"400 to 700 nm": 12, "700 to 1350 nm": 4.6}, "mean_interband_ε2_from_800_to_2500_nm": 32}, "ground_state": {"method": "r²SCAN", "program": "dft", "energy_above_hull_meV_per_atom": 88, "magnetic_order": "none"}, "notes_on_the_results": {"notes": ["The free electrons' plasma energy is 3.36 eV (3.7 along a, 3.6 along b and 2.8 along c). The plasmon is given for light polarised along a, where the crystal conducts best. That polarisation's ε₁ first rises through zero at 0.77 eV, but with an ε₂ of 33 that is too damped to count as a plasmon. The lowest zero that is sharp, or has little loss, is the plasmon at 13.16 eV.", "Up to 8 eV, the mean ε₂ of the transitions between bands has a local peak of 25 at 3.8 eV. For light polarised along a, the ε₂ of the transitions between bands is already over 1 at 0.3 eV, the lowest energy that is looked at, so no onset is given. A clear window, in which it stays under 1 just above the plasmon, is looked for only where the plasmon lies under 5 eV.", "The absorption of a small sphere of it in water has no strong, clear peak between 0.5 and 5 eV, but rises to 41 μm² per μm³ by 5 eV. The sphere's plasmon needs ε₁ near −3.5 and a small ε₂.", "From 0.46 eV to 0.92 eV, ε₁ is negative for one polarisation and positive for another, and that is the widest of several such stretches. But to count as hyperbolic it has to be larger in size than ε₂ in both, and no such range is 0.05 eV wide. Within that stretch it comes nearest at 0.84 eV, where ε is 3.3 + 31i along a, −3.6 + 37i along b and 1.8 + 35i along c."]}, "run_times": {"this_property": ["r²SCAN single point with independent-particle optics (6 atoms, 480 k-points, 240-point k-mesh for the optics, 85 bands, k·p interpolation between the k-points): 70 s on 4 vCPUs (Intel Xeon)."]}}